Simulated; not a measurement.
{"formula": "La2CeP3", "space_group": "P-3m1", "property": "relaxed structure and formation energy", "method": {"name": "r²SCAN+rVV10", "program": "dft", "known_error": "On compounds with a large volume per atom in our tests, it missed measured formation enthalpies by 0.06 eV per atom and volumes by 1.7% on average. Its competing phases and elements may have used any of our builds. Put on one zero, their energies agreed within 0.13 meV per atom in nine of ten, but about one magnetic run in fifty ended in another state."}, "notes": ["A learned potential took the relaxation's first steps, and DFT finished it. No distortion of lower symmetry was looked for, except any that an order of spins or orbitals brings, so the crystal may be unstable against one.", "The hull is built from a list of measured and predicted phases of these elements, in the same method. Most of those were relaxed by a learned potential and then loosely by DFT, which in a few left the potential's cell as it was.", "The states at the Fermi level are averaged over about 0.1 eV.", "A label such as P1 counts that element's sites, in the structure's order.", "The formation energy is relative to double hcp La, fcc Ce and black P (measured enthalpies usually start from red P or else from white P, which lies higher).", "Our list of phases has no other structure of this formula, so none was compared.", "r²SCAN leaves the 4f electron of trivalent Ce at the Fermi level, which can make an insulator a metal. A partly filled 4f shell has several states in r²SCAN, and a calculation can end in one that is up to 0.1 eV per atom above the lowest.", "r²SCAN+rVV10 can give a metal moments that are too large, or that the real one lacks, and can choose the wrong order.", "The moment on Ce is the spin alone, without the orbital moment, which opposes the spin and is usually larger."], "caution": "Some of these results are doubtful; see the notes after them.", "values": {"formation_energy_eV_per_atom": -1.793, "energy_above_hull_meV_per_atom": 0, "cohesive_energy_eV_per_atom": 5.7, "band_gap_eV": 0.0, "states_at_fermi_level_per_eV_per_atom": 0.6, "unenhanced_sommerfeld_coefficient_mJ_per_K2_per_mol_of_atoms": 1.42, "density_g_per_cm3": 5.25, "volume_Å3_per_atom": 26.92, "magnetic_order": "ferromagnetic", "kind_of_order_is_decided_in_this_method": false, "net_moment_μB_per_formula_unit": 0.81, "dimensions_of_bonding": 3, "is_polar": false, "nearest_neighbours_Å": {"Ce–P": 2.96, "La–P": 3.01}, "neighbours": {"La": "6 P (3 at 3.01 and 3 at 3.03 Å) [LaP₆ octahedron]", "Ce": "6 P at 2.96 Å [CeP₆ octahedron]", "P1": "6 La at 3.01 Å", "P2": "3 Ce at 2.96 Å and 3 La at 3.03 Å"}, "lowest_mixture_of_other_formulas": [{"formula": "La5CeP6", "space_group": "C2/m", "share_of_atoms": 0.667, "formation_energy_eV_per_atom": -1.806, "structure_is_from": "Alexandria"}, {"formula": "LaCe2P3", "space_group": "P-3m1", "share_of_atoms": 0.333, "formation_energy_eV_per_atom": -1.763, "structure_is_from": "OQMD"}], "energy_above_that_mixture_meV_per_atom": -1}, "structure": {"cell": {"a": 4.237, "c": 10.385}, "sites": [["La", "2d", "1/3", "2/3", 0.3317], ["Ce", "1a", 0, 0, 0], ["P", "1b", 0, 0, 0.5], ["P", "2d", "1/3", "2/3", 0.8399]], "relaxed_in": "r²SCAN+rVV10", "before_relaxation": {"source": "a calculated one from the Open Quantum Materials Database", "space_group": "P-3m1", "cell": {"a": 4.258, "c": 10.476}, "sites": [["La", "2d", "1/3", "2/3", 0.3327], ["Ce", "1a", 0, 0, 0], ["P", "1b", 0, 0, 0.5], ["P", "2d", "1/3", "2/3", 0.8331]]}}, "notes_on_the_results": {"notes": ["Another state ties with parallel spins, which are shown by convention.", "Through its 6 P, La shares edges with 9 La and 3 Ce, and corners with 3 La (La–P–La 180°) and 3 Ce. Through its 6 P, Ce shares edges with 6 La and 6 Ce, and corners with 6 La.", "The relaxed crystal is itself among the listed phases, one from OQMD.", "The magnetic order is undecided, since the lowest states are too close to rank with confidence."]}, "run_times": {"relaxation_and_ground_state": ["The learned potential PET-MAD, first guess at the structure, which DFT may not use (6 atoms): 15 s on 4 vCPUs (AMD EPYC).", "r²SCAN+rVV10 single point, 5 runs (6 atoms): from 10 s (243 k-points, light settings) to 17 s (400 k-points, spin-polarised, light settings) on 4 vCPUs (Intel Xeon), summing to 74 s.", "r²SCAN+rVV10 single point, 8 runs (spin-polarised): from 7 s (12 atoms, 162 k-points, light settings) to 80 s (24 atoms, 144 k-points) on 16 vCPUs (Intel Xeon), summing to 4.0 min.", "r²SCAN+rVV10 relaxation (6 atoms, 243 k-points, spin-polarised, 5 steps): 17 s on 16 vCPUs (Intel Xeon).", "r²SCAN+rVV10 single point with band energies (6 atoms, 576 k-points, bands at 192 k-points, spin-polarised): 22 s on 16 vCPUs (Intel Xeon).", "Together these used 81 vCPU-minutes."]}}